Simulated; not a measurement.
{"formula": "BaCa2IrO5", "space_group": "Immm", "property": "electric field gradients and quadrupole couplings", "method": {"name": "r²SCAN", "program": "dft", "known_error": "These runs use's own PAW data, which differ from the ground state's."}, "notes": ["The gradients are for atoms at rest. Vzz is the tensor's principal value of largest size. A coupling is the size of eQVzz/h, for the isotope's tabulated quadrupole moment Q (Stone, IAEA, INDC(NDS)-0833, 2021). A site's number counts its element's sites in the structure's order.", "Spin–orbit coupling is left out, which can move the gradients at and beside Ir. In our tests it moved some heavy elements' by next to nothing, and Bi's in Bi₂Se₃ by over half."], "caution": "Some of these results are doubtful; see the notes after them.", "values": {"sites": {"Ba": {"Vzz_1e21_V_per_m2": 10.6, "asymmetry": 0.03, "isotope": "137Ba", "quadrupole_coupling_size_MHz": 60.3, "highest_NQR_line_MHz": 30.2}, "Ca": {"Vzz_1e21_V_per_m2": 1.27, "asymmetry": 0.45, "isotope": "43Ca", "quadrupole_coupling_size_MHz": 1.26, "highest_NQR_line_MHz": 0.263}, "Ir": {"Vzz_1e21_V_per_m2": 13.6, "asymmetry": 0.13, "Vzz_axis": "along a (towards a neighbouring O)", "isotope": "191Ir", "quadrupole_coupling_size_MHz": 268, "highest_NQR_line_MHz": 135}, "O1": {"Vzz_1e21_V_per_m2": 9.72, "asymmetry": 0.16, "isotope": "17O", "quadrupole_coupling_size_MHz": 6.02, "highest_NQR_line_MHz": 1.8}, "O2": {"Vzz_1e21_V_per_m2": 9.06, "asymmetry": 0.23, "isotope": "17O", "quadrupole_coupling_size_MHz": 5.61, "highest_NQR_line_MHz": 1.67}}}, "structure": {"cell": {"a": 3.791, "b": 5.825, "c": 11.329}, "sites": [["Ba", "2a", 0, 0, 0], ["Ca", "4j", 0.5, 0, 0.2851], ["Ir", "2c", 0.5, 0.5, 0], ["O", "2d", 0.5, 0, 0.5], ["O", "8l", 0, 0.2341, 0.364]], "relaxed_in": "r²SCAN", "starting_structure": "a calculated one from the Alexandria database"}, "ground_state": {"method": "r²SCAN", "program": "dft", "energy_above_hull_meV_per_atom": 52, "magnetic_order": "none"}, "notes_on_the_results": {"notes": ["By Löwdin's projections in the DFT code, Ir's d orbitals hold 7.05 electrons, and dxy + dx²−y² − (dxz + dyz)/2 − dz² is +0.35, with z along the axis of Vzz. These counts move charge from anions to cations, so they compare only between sites with like neighbours, and to about 0.03 electron. A positive imbalance makes Vzz more positive, but uneven p orbitals, which aren't counted, often outweigh it.", "The gradient at Ir is less sure than the known error says.", "At Ba, Ca, O1 and O2, a coarser mesh of k-points may change the gradient by up to a quarter, or by 0.04 × 10²¹ V/m² where it is small.", "The remaining notes are on the crystal's structure and ground state.", "Spin–orbit coupling takes the ground state's density of states at the Fermi level from 0.21 to 0.26 per eV per atom."]}, "run_times": {"this_property": ["r²SCAN single point with electric field gradients (9 atoms, 3,000 k-points): 1.8 min on 4 vCPUs (Intel Xeon).", "r²SCAN single point with electric field gradients on a coarser k-mesh as a check (9 atoms, 1,536 k-points): 43 s on 4 vCPUs (Intel Xeon).", "r²SCAN single point (9 atoms, 648 k-points, spin-polarised): 30 s on 16 vCPUs (AMD EPYC).", "Together these used 18 vCPU-minutes."]}}